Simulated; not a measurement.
{"formula": "YScZr2N4", "space_group": "Imma", "property": "electric field gradients and quadrupole couplings", "method": {"name": "r²SCAN", "program": "dft", "known_error": "In our tests on 74 crystals, 83 quadrupole couplings of various elements lay typically 10% from the measured ones, and within 25% four times in five, though small ones can be far off."}, "notes": ["The gradients are for atoms at rest. Vzz is the tensor's principal value of largest size. A coupling is the size of eQVzz/h, for the isotope's tabulated quadrupole moment Q (Stone, IAEA, INDC(NDS)-0833, 2021). A site's number counts its element's sites in the structure's order."], "caution": "Some of these results are doubtful; see the notes after them.", "structure": {"cell": {"a": 6.547, "b": 6.569, "c": 9.272}, "sites": [["Y", "4c", 0.25, 0.25, 0.25], ["Sc", "4a", 0, 0, 0], ["Zr", "4b", 0, 0, 0.5], ["Zr", "4d", 0.25, 0.25, 0.75], ["N", "8h", 0, 0.0123, 0.7493], ["N", "8i", 0.251, 0.25, 0.9941]], "relaxed_in": "r²SCAN", "starting_structure": "a calculated one from the Alexandria database"}, "values": {"sites": {"Y": {"Vzz_1e21_V_per_m2": 1.57, "asymmetry": 0.3}, "Sc": {"Vzz_1e21_V_per_m2": -0.34, "asymmetry": 0.75, "Vzz_axis": "at 53° to its shortest bond (to N)", "isotope": "45Sc", "quadrupole_coupling_size_MHz": 1.82, "highest_NQR_line_MHz": 0.366}, "Zr1": {"Vzz_1e21_V_per_m2": 0.65, "asymmetry": 0.72, "isotope": "91Zr", "quadrupole_coupling_size_MHz": 2.78, "highest_NQR_line_MHz": 0.769}, "Zr2": {"Vzz_1e21_V_per_m2": -0.83, "asymmetry": 0.41, "isotope": "91Zr", "quadrupole_coupling_size_MHz": 3.52, "highest_NQR_line_MHz": 1.02}, "N1": {"Vzz_1e21_V_per_m2": 0.95, "asymmetry": 0.13, "isotope": "14N", "quadrupole_coupling_size_MHz": 0.468, "highest_NQR_line_MHz": 0.366}, "N2": {"Vzz_1e21_V_per_m2": -0.96, "asymmetry": 0.03, "isotope": "14N", "quadrupole_coupling_size_MHz": 0.477, "highest_NQR_line_MHz": 0.361}}}, "ground_state": {"method": "r²SCAN", "program": "dft", "energy_above_hull_meV_per_atom": 28, "magnetic_order": "none"}, "notes_on_the_results": {"notes": ["At Y, Zr1, Zr2, N1 and N2, a coarser mesh of k-points may change the gradient by up to a quarter, or by 0.04 × 10²¹ V/m² where it is small."]}, "run_times": {"this_property": ["r²SCAN single point with electric field gradients, 2 runs (16 atoms): 9 s (432 k-points) and 15 s (10×10×10 k-mesh) on 16 vCPUs (AMD EPYC)."]}}